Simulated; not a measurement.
{"formula": "Cs4AmO5", "space_group": "I4", "property": "band gap", "method": {"name": "HSE06, without phonons or spin–orbit coupling", "program": "our DFT code", "known_error": "We have no test on such magnets, and in our tests on four magnetic dioxides of actinides HSE06 missed the measured gap by 0.3 eV on average."}, "notes": ["Whether the gap is direct is judged in the zone of the magnetic cell, which is twice as large as the crystal's primitive cell and folds its bands.", "With americium this gap may depend on the code: in our one test, of its diiodide, VASP's was 0.4 eV narrower than our DFT code's.", "Spin–orbit coupling, which is left out, splits a partly filled f shell, and may change this gap markedly.", "The remaining notes are on the crystal's structure and ground state.", "Nearly all the compounds of Am from which the hull is built are copies of like elements' compounds, so a missing competing phase is likelier than usual.", "A partly filled 5f shell has several states in r²SCAN, and a calculation can end in one that is up to 0.1 eV per atom above the lowest, with another gap and another ranking of the magnetic orders. In our tests against measurement, r²SCAN bound trivalent americium too weakly, by about 0.8 eV for each Am atom, and tetravalent by 0.4. So it can make americium divalent where it really isn't.", "r²SCAN puts the filled 5f levels of americium too high and the empty ones too low, so the real gap may be much wider than r²SCAN's, as it was by 1.5 to 2 eV in our tests of three dioxides.", "r²SCAN can choose the wrong magnetic order, or give one to a crystal that really has none."], "caution": "The crystal's structure or ground state is in some doubt; see the notes after the results.", "values": {"band_gap_eV": 2.26, "gap_type": "indirect, but nearly direct", "least_direct_gap_eV": 2.28, "band_gap_with_spin_orbit_eV": null}, "structure": {"cell": {"a": 9.079, "c": 5.782}, "sites": [["Cs", "8c", 0.095, 0.2978, 0], ["Am", "2a", 0, 0, 0.4794], ["O", "2a", 0, 0, 0.1107], ["O", "8c", 0.0735, 0.2061, 0.4956]], "relaxed_in": "r²SCAN", "starting_structure": "a guess, made by putting other elements into another crystal's structure, with its cell estimated from like compounds, by learned potentials and a fit to DFT's volumes"}, "ground_state": {"method": "r²SCAN", "program": "our DFT code", "energy_above_hull_meV_per_atom": 30, "band_gap_eV": 0.83, "band_gap_with_spin_orbit_eV": 0.88, "magnetic_order": "antiferromagnetic"}, "notes_on_the_results": {"notes": ["HSE06 with spin–orbit coupling isn't set up here for magnets. The change that the coupling makes in r²SCAN would leave a gap of 2.31 eV, but what it does to this partly filled shell there needn't hold in HSE06.", "The remaining notes are on the crystal's structure and ground state.", "The crystal lies 30 meV per atom above another structure of this formula, one built by analogy with a form of K₄UO₅, in space group P-1.", "The ground state's moments on americium are the spins alone, without the orbital moments that spin–orbit coupling brings. The real moments on americium, and their order, may be quite different, or they may vanish."]}, "run_times": {"this_property": ["Our DFT code, HSE06 single point with band energies (20 atoms, 18 k-points, bands at 9 k-points, spin-polarised): 25 min on 16 vCPUs (Intel Xeon).", "Our DFT code, PBEsol+U single point, 2 runs (20 atoms, 6 k-points, spin-polarised): 24 s to 8.2 min each on 4 vCPUs (Intel Xeon).", "Our DFT code, PBEsol+U search for the lowest filling of the orbitals (20 atoms, 6 k-points, spin-polarised, light settings): 5.6 min on 4 vCPUs (Intel Xeon).", "Our DFT code, HSE06 single point, with its SCF unconverged, 2 runs (20 atoms, 18 k-points, spin-polarised): 3.7 to 4.5 min each on 16 vCPUs (Intel Xeon).", "Together these used 9.9 vCPU-hours."]}}